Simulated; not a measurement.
{"formula": "SiC", "space_group": "F-43m", "property": "the elastic constants, and the bulk, shear and Young's moduli, in HSE06+D3", "method": {"name": "small strains in HSE06, starting from the crystal as relaxed in HSE06+D3", "program": "dft", "run_in": "HSE06+D3", "as_run": ["The DFT code strained the relaxed crystal in HSE06+D3. Its stresses are corrected for a coarse k-mesh by runs of r²SCAN+rVV10."], "in_general": "The crystal is relaxed in HSE06, with D3 dispersion if its ground state is in HSE06+D3 or has layers, chains or molecules, and strained slightly along each independent direction, in its magnetic order. Each cell's atoms are relaxed on a coarse k-mesh, and r²SCAN's change of stress on a fine one corrects for that, except in magnetic, correlated or nearly gapless insulators. The moduli are Hill's means at 0 K. The DFT code relaxes the crystal and each strained cell's atoms, and gives the stresses. Our own scripts combine them and fit the constants."}, "notes": ["The DFT code strained the relaxed crystal in HSE06+D3. Its stresses are corrected for a coarse k-mesh by runs of r²SCAN+rVV10."], "structure": {"cell": {"a": 4.317}, "sites": [["Si", "4a", 0, 0, 0], ["C", "4c", 0.25, 0.25, 0.25]], "relaxed_in": "HSE06+D3", "starting_structure": "a measured one from the Crystallography Open Database"}, "values": {"bulk_modulus_in_HSE06+D3_in_GPa": 242, "shear_modulus_in_HSE06+D3_in_GPa": 207, "Young's_modulus_in_HSE06+D3_in_GPa": 482}, "notes_on_the_results": {"notes": ["Elastic constants in GPa (atoms relaxed under strains of about 1%): C₁₁ = 426, C₁₂ = 150, C₄₄ = 270.", "A polycrystal, by Hill's mean: bulk modulus 242 GPa, shear modulus 207 GPa, Young's modulus 482 GPa, Poisson's ratio 0.17.", "Held at the hybrid's lattice and not its own, and with its atoms relaxed, r²SCAN+rVV10 gives a bulk modulus of 252 GPa and a shear modulus of 208 GPa."]}, "run_times": {"this_calculation": ["r²SCAN+rVV10 relaxation in a fixed cell for the elastic constants, 3 runs (2 atoms, 10×10×10 k-mesh): from 2 s (1 step) to 9 s (3 steps) on 4 vCPUs (Intel Xeon), summing to 16 s.", "HSE06+D3 relaxation in a fixed cell for the elastic constants, 2 runs (2 atoms, 6×6×6 k-mesh): 3 s (1 step) and 4 s (2 steps) on 16 vCPUs (Intel Xeon).", "r²SCAN+rVV10 single point for the elastic constants, 4 runs (2 atoms): from 1 s (6×6×6 k-mesh) to 2 s (10×10×10 k-mesh) on 4 vCPUs (Intel Xeon), summing to 7 s.", "Together these used 3.4 vCPU-minutes."]}}